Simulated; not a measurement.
{"material": "amorphous Si₆₆Ba₂₀La₈Al₆ oxynitride with 17% N", "family": "silicate glasses and oxynitrides", "design": {"base": "Si", "second": "La", "second_percent": 8, "third": "Ba", "third_percent": 20, "fourth": "Al", "fourth_percent": 6, "nitrogen": 17}, "nominal_atomic_percent": {"Al": 2.31, "Ba": 7.71, "La": 3.08, "N": 10.45, "O": 51.01, "Si": 25.44}, "method": "The learned potential PET-MAD-S 1.6 cooled 6 melts of about 100 atoms (starting temperature 3700 to 4200 K) at 82 to 92 K/ps, with its pressure corrected to DFT's, to 45% of their starting temperature, and then to 300 K in a few ps. r²SCAN+rVV10 then relaxed each glass's atoms and volume at 0 K. Springs kept the hot anions from pairing. So fast a quench leaves more disorder than a real glass has, and the composition may really crystallise or unmix. VASP then calculated the cells in r²SCAN+rVV10 at one k-point, without spin. A cell counts as relaxed if no force is over 0.15 eV/Å. A learned potential proposes how the ions follow a strain or a field, and directions in which it slides are pinned. That can leave one cell's modulus a fifth too high. The moduli are Voigt's averages, an upper bound. Neighbours are counted within 1.32 times the cation's usual distance to its three nearest anions, and their means are over the cations. The mean bond length averages each kind of bond's median. The formation energy is from the elements' crystals and molecules, whose runs had their own cutoff and k-meshes, with no correction. ε∞ and the Born charges are plain r²SCAN's. The spectrum is VASP's r²SCAN+U, with a U of 3 eV on La's 4f shell, in Dudarev's form. It is of independent electrons on a 2×2×2 mesh, with the empty bands raised by HSE06's shift from r²SCAN+U's levels. Tauc's line is fitted where α is 30,000 to 200,000 per cm, and no gap is given where it ends well below the cells' lowest transitions. The index is at 633 nm, from ε∞ in a finite field, with that spectrum's dispersion.", "check_against_measurements": {"summary": "Against measurements on dense films and bulk glasses of oxides and oxynitrides, this method's mean error, and its root-mean-square error in a change, were: density 1% low and 5% (45 cases); Young's modulus 18% low and 21% (29 cases); index 1% high and 3% (34 cases); dielectric constant κ 3% low and 37% (76 cases); Tauc gap 13% low and 23% (31 cases, and 1 with no value). Over amorphous materials of all sorts, they were 1% high and 2% for 50 bond lengths, and 1% high and 13% for 53 coordination numbers. No formation energy or thermal conductivity was compared. Those cases had no U on La, so the Tauc gap and the index with it haven't been compared with measurements.", "properties": {"density": {"bar": "met", "least_change_taken_as_resolved": "12%"}, "Young's modulus": {"bar": "missed, with an error in a change of 21% (23% among films), against a bar of 11% and 64% for predicting no change", "least_change_taken_as_resolved": "26%"}, "refractive index": {"bar": "missed, with an error in a change of 4.1% among films, against a bar of 3.5% and 19% for predicting no change", "least_change_taken_as_resolved": "7%"}, "dielectric constant κ": {"bar": "missed, with an error in a change of 37% (45% among films), against a bar of 15% and 90% for predicting no change", "least_change_taken_as_resolved": "45%"}, "Tauc gap": {"bar": "missed, with an error in a change of 23%, against a bar of 9% and 39% for predicting no change", "least_change_taken_as_resolved": "26%"}, "mean bond length": {"bar": "missed, with an error in a change of 2.7% among films, against a bar of 2% and 22% for predicting no change", "least_change_taken_as_resolved": "4%"}, "mean coordination number": {"bar": "missed, with an error in a change of 13% (15% among films), against a bar of 10% and 69% for predicting no change", "least_change_taken_as_resolved": "17%"}}}, "density_g_per_cm3": {"mean": 3.692, "standard_error": 0.045, "cells": 6}, "youngs_modulus_gpa": {"mean": 77.286, "standard_error": 3.699, "cells": 6}, "refractive_index": {"mean": 1.709, "standard_error": 0.006, "cells": 4}, "static_dielectric_constant": {"mean": 9.185, "standard_error": 0.213, "cells": 4}, "tauc_gap_ev": {"mean": 5.355, "standard_error": 0.051, "cells": 4}, "mean_coordination": {"mean": 5.022, "standard_error": 0.058, "cells": 6}, "mean_bond_length_angstrom": {"mean": 2.14, "standard_error": 0.014, "cells": 6}, "formation_energy_ev_per_atom": {"mean": -2.808, "standard_error": 0.009, "cells": 6}, "reuss_lower_bound_on_youngs_modulus_gpa": 67.481, "neighbours": {"Al": {"N": {"number": 0.857, "median_distance_angstrom": 1.878}, "O": {"number": 3.214, "median_distance_angstrom": 1.761}}, "Ba": {"N": {"number": 1.152, "median_distance_angstrom": 2.945}, "O": {"number": 6.674, "median_distance_angstrom": 2.852}}, "La": {"N": {"number": 0.684, "median_distance_angstrom": 2.633}, "O": {"number": 6.421, "median_distance_angstrom": 2.55}}, "N": {"Al": {"number": 0.19, "median_distance_angstrom": 1.878}, "Ba": {"number": 0.841, "median_distance_angstrom": 2.945}, "La": {"number": 0.206, "median_distance_angstrom": 2.633}, "Si": {"number": 2.27, "median_distance_angstrom": 1.705}}, "O": {"Al": {"number": 0.147, "median_distance_angstrom": 1.761}, "Ba": {"number": 1.0, "median_distance_angstrom": 2.852}, "La": {"number": 0.397, "median_distance_angstrom": 2.55}, "Si": {"number": 1.531, "median_distance_angstrom": 1.641}}, "Si": {"N": {"number": 0.935, "median_distance_angstrom": 1.705}, "O": {"number": 3.072, "median_distance_angstrom": 1.641}}}, "spectrum": {"note": "Near and below the gap it includes the defect states that so fast a quench leaves.", "photon_energy_ev": [4.4, 4.9, 5.4, 5.9, 6.4, 6.9, 7.4, 7.9, 8.4], "epsilon_2": [0.002, 0.01, 0.046, 0.146, 0.326, 0.592, 0.999, 1.486, 1.973]}, "notes_on_the_results": {"remarks": ["HSE06's highest filled and lowest empty levels at Γ, which may be a defect's, lie 4.33, 4.53, 4.79, 4.60 eV apart in the cells. It puts the six levels on each side of the gap 1.00 eV further apart, on average, than r²SCAN+U does.", "Tauc's line is fitted to the cells' mean r²SCAN+U spectrum of independent electrons, raised by that much, where α is 30,000 to 200,000 cm⁻¹. α first reaches 10,000 cm⁻¹ at 5.60 eV and 100,000 cm⁻¹ at 6.90 eV.", "The cells' own indices are 1.700, 1.699, 1.716, 1.722, and those cells' mean density is 3.693 g/cm³."]}, "run_times": ["melt and quench on the learned potential PET-MAD-S 1.6 (with VASP's single points, to correct its pressure), 6 runs (99 to 101 atoms): 7,396 to 8,156 s each on 4 vCPUs (AMD EPYC).", "r²SCAN+rVV10 relaxation in VASP, 6 runs (99 to 101 atoms): 236 to 868 s each on 16 vCPUs (AMD EPYC, Intel Xeon).", "r²SCAN response to a field in VASP, 4 runs (99 to 101 atoms): 1,182 to 3,063 s each on 16 vCPUs (AMD EPYC, Intel Xeon).", "r²SCAN+rVV10 force constants in VASP, 4 runs (99 to 101 atoms): 620 to 757 s each on 16 vCPUs (AMD EPYC, Intel Xeon).", "r²SCAN+rVV10 elastic constants in VASP, 6 runs (99 to 101 atoms): 890 to 1,211 s each on 16 vCPUs (AMD EPYC, Intel Xeon).", "HSE06 levels in VASP, 4 runs (99 to 101 atoms): 187 to 277 s each on 16 vCPUs (AMD EPYC).", "r²SCAN+U levels in VASP, 4 runs (99 to 101 atoms): 130 to 294 s each on 4 vCPUs (AMD EPYC).", "r²SCAN+U optical spectrum in VASP, 4 runs (99 to 101 atoms): 585 to 961 s each on 16 vCPUs (AMD EPYC, Intel Xeon)."]}